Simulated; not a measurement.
{"formula": "Ba4Pd3Au", "space_group": "Pmm2", "property": "Mössbauer parameters", "of": {"nucleus": "197Au"}, "method": {"name": "r²SCAN", "program": "dft", "known_error": "Those of linear gold(I) were 11 to 38% too small, and those of square-planar gold(III) up to 1.9 mm/s off, most of all where the measured one is near zero."}, "notes": ["Spin–orbit coupling is left out, which can move the gradients at and beside Au. In our tests it moved some heavy elements' by next to nothing, and Bi's in Bi₂Se₃ by over half.", "The line was fitted to shifts from −1.47 to +2.45 mm/s, so one outside that range may be further off."], "values": {"sites": {"Au": {"isomer_shift_mm_per_s": null, "quadrupole_splitting_mm_per_s": 2.15, "Vzz_1e21_V_per_m2": 20.0, "asymmetry": 0.29, "Vzz_axis": "along a"}}}, "structure": {"cell": {"a": 4.433, "b": 4.766, "c": 11.913}, "sites": [["Ba", "1a", 0, 0, 0], ["Ba", "1b", 0, 0.5, 0.2825], ["Ba", "1c", 0.5, 0, 0.5047], ["Ba", "1d", 0.5, 0.5, 0.7692], ["Pd", "1a", 0, 0, 0.7109], ["Pd", "1b", 0, 0.5, 0.5658], ["Pd", "1c", 0.5, 0, 0.2086], ["Au", "1d", 0.5, 0.5, 0.0675]], "relaxed_in": "r²SCAN", "starting_structure": "a calculated one from the Alexandria database"}, "ground_state": {"method": "r²SCAN", "program": "dft", "energy_above_hull_meV_per_atom": 3, "magnetic_order": "none"}, "notes_on_the_results": {"notes": ["The parameters are for atoms at rest. Velocities are for the γ ray of 77.3 keV. The splitting has the sign of eQVzz, for the ground level's tabulated quadrupole moment Q of +547 mb (Stone, IAEA, INDC(NDS)-0833, 2021).", "At Au the isomer shift comes out as +7.19 mm/s.", "By Löwdin's projections in the DFT code, Au's d orbitals hold 9.70 electrons, and dxy + dx²−y² − (dxz + dyz)/2 − dz² is 0.00, with z along the axis of Vzz. These counts move charge from anions to cations, so they compare only between sites with like neighbours, and to about 0.03 electron. A positive imbalance makes Vzz more positive, but uneven p orbitals, which aren't counted, often outweigh it.", "The isomer shift is against a source in Pt, from the density at the nucleus by a straight line that is fitted to the measured shifts of 12 sites. It misses those by nearly a fifth of their range, so the shift isn't given as a value."]}, "run_times": {"this_property": ["r²SCAN single point with electric field gradients (8 atoms, 1,560 k-points): 2.3 min on 4 vCPUs (Intel Xeon).", "r²SCAN single point with electric field gradients on a coarser k-mesh as a check (8 atoms, 720 k-points): 1.9 min on 4 vCPUs (Intel Xeon).", "r²SCAN single point (8 atoms, 336 k-points): 49 s on 4 vCPUs (AMD EPYC).", "Together these used 20 vCPU-minutes."]}}